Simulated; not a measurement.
{"formula": "Nb2NiSe4S2", "space_group": "C2/m", "property": "orbital make-up of the electronic states", "method": {"name": "r²SCAN+rVV10, with Löwdin's projections of the states", "program": "our DFT code", "known_error": "In our tests on 61 crystals, our DFT code and VASP agreed within 0.05 eV on a centre and 1 point on a share nine times in ten, but another choice of orbitals often changes a share by 10 to 60% of itself, and typically moves a centre by 0.1 eV, or by 0.3 for an early metal's d and 0.7 for a metal's p."}, "notes": ["Our DFT code projects the states on free atoms' orbitals, made orthogonal by Löwdin's method, and our own script averages over energy, so counts and shares are approximate.", "A shell's centre is the mean energy of the middle 80% of its filled states, over all its element's atoms, and its marks are the means around their 10% and 90% points. Its count includes its share of the bonds, so a formally empty shell has one too.", "Energies are from the Fermi level, and states are counted down to −12 eV, or −17 for Nb 4d, Se 4p and S 3p. A shell may have gaps between its marks, so its centre is a mean and needn't be a level. Weight in a distant band can pull a mark far out, and the centre too.", "Densities of states are of both spins, and are converged to about 5%, except beside narrow peaks and in dips. Those at the Fermi level are averaged over about 0.1 eV, so beside a steep edge they take in its tail.", "The rest of the states lies in shells that aren't named, such as most elements' outer s, or in no orbital, as between the atoms. Most metals' empty p shells aren't projected on, so their neighbours' counts and shares take in part of that weight.", "These states are calculated without spin–orbit coupling, which would split Se 4p."], "structure": {"cell": {"a": 12.527, "b": 3.368, "c": 10.256, "beta": 118.89}, "sites": [["Ni", "2a", 0, 0, 0], ["Nb", "4i", 0.3165, 0, 0.7052], ["Se", "4i", 0.0037, 0, 0.228], ["Se", "4i", 0.2103, 0, 0.1197], ["S", "4i", 0.3345, 0, 0.4626]], "relaxed_in": "r²SCAN+rVV10", "starting_structure": "a calculated one from the Open Quantum Materials Database"}, "values": {"filled_shells": {"Ni 3d": {"electrons_per_atom": 8.7, "centre_eV": -1.95, "lower_mark_eV": -3.9, "upper_mark_eV": -0.9}, "Nb 4d": {"electrons_per_atom": 3.9, "centre_eV": null, "lower_mark_eV": null, "upper_mark_eV": -1.2}, "Se 4p": {"electrons_per_atom": 4.3, "centre_eV": -3.32, "lower_mark_eV": -5.5, "upper_mark_eV": -1.2}, "S 3p": {"electrons_per_atom": 4.4, "centre_eV": -3.27, "lower_mark_eV": -5.4, "upper_mark_eV": -1.1}}, "states_at_the_fermi_level_per_eV_per_atom": 0.21, "mean_states_per_eV_per_atom_in_ranges_from_the_fermi_level": {"−1.5 to 0 eV": 0.7, "−0.3 to 0 eV": 0.18, "0 to 0.3 eV": 0.18, "0 to 1.5 eV": 0.4}, "shares_at_the_fermi_level_percent": {"Nb 4d": 48, "Se 4p": 22, "Ni 3d": 13, "S 3p": 10, "the rest": 7}, "states_at_the_fermi_level_per_eV_per_atom_of_its_element": {"Ni 3d": 0.23, "Nb 4d": 0.45, "Se 4p": 0.1, "S 3p": 0.094}}, "ground_state": {"method": "r²SCAN+rVV10", "program": "our DFT code", "energy_above_hull_meV_per_atom": 40, "magnetic_order": "none"}, "notes_on_the_results": {"notes": ["Part of Nb 4d lies far down, among the s bands, which pull its lower mark down to −9.6 eV, and can pull its centre too, which comes out at −3.54 eV, so neither is given as a value.", "Within 1.5 eV of the Fermi level the density of states, per eV and atom and averaged over about 0.1 eV, is highest (1.41) at −1.25 eV. Within 1.5 eV of the Fermi level it is lowest (0.12) at −0.30 eV."]}, "run_times": {"this_property": ["Our DFT code, r²SCAN+rVV10 single point with density of states (9 atoms, 11×11×11 k-mesh, 21×21×21 k-mesh for the density of states): 4.2 min on 16 vCPUs (Intel Xeon)."]}}